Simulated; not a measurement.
{"formula": "Pr2Fe12P7", "space_group": "P3", "property": "Bader charges", "method": {"name": "r²SCAN, with Bader's analysis of the density", "program": "our DFT code", "known_error": "In our tests on ten compounds of lanthanides with 4f in the core, our DFT code's charge on the lanthanide was 0.03 to 0.08 e higher than VASP's, and no other element's differed by more."}, "notes": ["Sites are numbered by element in the order of the structure's list, and are given only where an element's atoms differ by 0.05 e or more.", "A Bader charge is not an oxidation state: in a salt it's usually smaller, and in an alloy it also counts how the atoms share the space.", "Our own script averages the atoms' charges, and gives any maximum of the density on a bond between two like atoms of a non-metal or metalloid to those atoms.", "Electrons between the atoms, as in an electride, count as an atom's unless the density has a maximum there.", "The remaining notes are on the crystal's structure and ground state.", "Pr is calculated as trivalent, with its 4f electrons held in the core, so their moment and levels are left out. Its PAW file is pslibrary's, regenerated with an added f projector that was set by agreement with VASP.", "r²SCAN puts the magnetic metals Cr, Fe and Co too low in energy beside many of their compounds, so one that has been made can seem unstable, most of all where that element is among its competing phases.", "A non-collinear magnetic order, of which none was calculated, may be lower.", "r²SCAN can give a metal moments that are too large, or that the real one lacks, and can choose the wrong order."], "values": {"mean_charges_e": {"Pr": 1.49, "Fe": 0.39, "P": -1.09}, "charges_of_unlike_sites_e": {"Fe1": 0.33, "Fe2": 0.29, "Fe3": 0.6, "Fe4": 0.32, "P1": -0.96, "P2": -1.11, "P3": -1.11}, "mean_basin_volumes_Å3": {"Pr": 17.6, "Fe": 11.0, "P": 16.3}}, "structure": {"cell": {"a": 9.314, "c": 3.739}, "sites": [["Pr", "1a", 0, 0, 0], ["Pr", "1b", "1/3", "2/3", 0.4932], ["Fe", "3d", 0.042, 0.7562, 0.4827], ["Fe", "3d", 0.0897, 0.3774, 0.0065], ["Fe", "3d", 0.4625, 0.248, 0.9227], ["Fe", "3d", 0.5118, 0.0599, 0.4659], ["P", "1c", "2/3", "1/3", 0.4015], ["P", "3d", 0.0714, 0.6283, 0.9807], ["P", "3d", 0.2565, 0.0365, 0.5065]], "relaxed_in": "r²SCAN", "starting_structure": "a calculated one from the Materials Project"}, "ground_state": {"method": "r²SCAN", "program": "our DFT code", "energy_above_hull_meV_per_atom": 84, "magnetic_order_without_4f_moments": "antiferromagnetic"}, "notes_on_the_results": {"notes": ["The remaining notes are on the crystal's structure and ground state.", "The crystal's relaxation began in space group P-6 with 21 atoms in the primitive cell, and didn't keep that symmetry."]}, "run_times": {"this_property": ["Our DFT code, r²SCAN single point with Bader charges (42 atoms, 252 k-points, spin-polarised): 6.9 min on 16 vCPUs (AMD EPYC)."]}}